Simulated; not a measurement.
{"formula": "Ba6SnNb4O18", "space_group": "R-3m", "property": "surface energy and band edges", "of": {"face": "(1 0 -1 7)", "terminations": ["BaO, with O at 0.16 Å, BaO at 0.28 Å, BaO at 0.53 Å and Ba at 1.16 Å beneath it as cut", "BaO, with O at 0.16 Å and Ba at 1.16 Å beneath it as cut"]}, "method": {"name": "r²SCAN on a slab, with HSE06 for the band edges that are marked so", "program": "dft", "known_error": "In our tests on ten faces, ionisation energies were on average 0.4 eV off in HSE06 and 0.8 in r²SCAN, and up to 1.1 and 1.7 too low (MgO), and seven faces' affinities 0.3 and 0.4 eV off on average, and up to 0.9 and 1.2; the surface energy is untested."}, "notes": ["The band edges are the crystal's own, and leave out the face's states in the gap, which either side may hold.", "The cut isn't flat, but goes round some atoms.", "The cut breaks 31.7 Ba–O (2.71 to 3.25 Å), 2.8 Nb–O (2.07 to 2.26 Å) and 0.9 Sn–O (2.08 Å) bonds per nm², for the two new faces together.", "The slab's two sides differ, so its energy and stress are their means, and any pair of numbers is in the order of the terminations.", "The slab is bare and stoichiometric. A learned potential (PET-OMat) chose its cut and starting positions, from which r²SCAN relaxed it, with its middle held. A reconstruction may have been missed.", "The values leave out spin–orbit coupling.", "The remaining notes are on the crystal's structure and ground state.", "In a wide-gap oxide of Ti, V, Nb, Ta, Mo or W, the gap in r²SCAN is typically 0 to 15% below the measured edge of absorption, by our tests."], "caution": "Some of these results are doubtful; see the notes after them.", "values": {"mean_surface_energy_J_per_m2": 1.01, "ionisation_energy_eV": [4.59, 5.26], "electron_affinity_eV": [0.83, 1.49], "ionisation_energy_hse06_eV": [5.3, 5.97], "electron_affinity_hse06_eV": [0.53, 1.2], "filled_surface_states_above_valence_top_eV": 0.41, "empty_surface_states_below_conduction_bottom_eV": 0.46, "mean_tensile_surface_stress_averaged_over_directions_N_per_m": 1.9, "outer_atoms_move_out_from_slab_middle_A": [{"O": 0.03, "Ba": -0.17}, {"Ba": -0.09, "O": 0.04}]}, "structure": {"cell": {"a": 5.816, "c": 42.607}, "sites": [["Ba", "6c", 0, 0, 0.086], ["Ba", "6c", 0, 0, 0.1864], ["Ba", "6c", 0, 0, 0.3614], ["Sn", "3a", 0, 0, 0], ["Nb", "6c", 0, 0, 0.2762], ["Nb", "6c", 0, 0, 0.4492], ["O", "18h", 0.1635, 0.8365, 0.6944], ["O", "18h", 0.1636, 0.8364, 0.2521], ["O", "18h", 0.1634, 0.8366, 0.5313]], "relaxed_in": "r²SCAN", "starting_structure": "a calculated one from the Materials Cloud three-dimensional crystals database, as copied in the data set Massive Atomic Diversity", "slab": {"atoms": 145, "thickness_A": 19.4, "surface_cell": {"a": 5.82, "b": 18.66, "gamma": 99.0}}}, "ground_state": {"method": "r²SCAN", "program": "dft", "energy_above_hull_meV_per_atom": 0, "magnetic_order": "none"}, "notes_on_the_results": {"notes": ["The lowest of the face's empty states lies only 1.29 eV under the lower of the two vacuum levels. If it's on that side, it may reach well outside the face.", "Another cut of this face gives 1.0 J/m², as the mean of its two sides."]}, "run_times": {"this_property": ["The learned potential PET-OMat, first guess at the structure, which DFT may not use (29 atoms): 14 s on 4 vCPUs (AMD EPYC).", "The learned potential PET-OMat, screening and relaxations of candidate slabs, 4 runs: from 2.0 min (at most 128 atoms, 1 face) to 7.2 min (at most 128 atoms, 12 faces) on 16 vCPUs, summing to 17 min.", "r²SCAN relaxation in a fixed cell, 8 runs (cell with vacuum): from 10 s (29 atoms, 9 k-points, 5 steps) to 2.9 min (145 atoms, 3 k-points, 7 steps) on 16 vCPUs, summing to 9.5 min.", "r²SCAN single point, 4 runs (29 atoms): from 17 s (9 k-points, cell with vacuum) to 40 s (48 k-points) on 4 vCPUs (Intel Xeon), summing to 94 s.", "r²SCAN single point, 13 runs: from 21 s (58 atoms, 16 k-points, cell with vacuum) to 2.9 min (145 atoms, 8 k-points, cell with vacuum) on 16 vCPUs, summing to 16 min.", "r²SCAN single point with band energies, 4 runs (cell with vacuum): from 30 s (58 atoms, 16 k-points, bands at 12 k-points) to 7.0 min (145 atoms, 8 k-points, bands at 12 k-points) on 16 vCPUs, summing to 13 min.", "r²SCAN single point with band energies, 2 runs (29 atoms, bands at 1 k-point): 8 s (16 k-points) and 9 s (25 k-points) on 4 vCPUs (Intel Xeon).", "HSE06 single point with band energies (29 atoms, 16 k-points, bands at 5 k-points): 33 s on 16 vCPUs (AMD EPYC).", "HSE06 single point, 4 runs (cell with vacuum): from 33 s (29 atoms, 9 k-points) to 5.9 min (87 atoms, 3 k-points) on 16 vCPUs, summing to 12 min.", "Together these used 18 vCPU-hours.", "These runs were for 4 cuts of its faces together."]}}